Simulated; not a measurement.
{"material": "amorphous SiO₂/largely crystalline HfO₂ with an oxide layer of 50% La and 50% W, at 10.9×10¹⁴ cations/cm²", "family": "thinner and thicker dipole layers between amorphous silica and largely crystalline hafnia", "design": {"dopant": "W", "codopant": "La", "share": 50, "cations": 12}, "added_cations_1e14_per_cm2": {"La": 5.44, "W": 5.44}, "method": "Learned potentials made this structure. NEP89 quenched the two films, and PET-MAD relaxed them, and then, with every mass set to 25 u, melted the middle of the stack at 5000 K, held it at 3200 K for 4.5 ps, cooled it to 1400 K in 9 ps and then to 100 K, and relaxed it. r²SCAN at 500 eV (PAW, Γ point, dipole correction) then relaxed it for up to 12 steps, towards 0.12 eV/Å. Atoms tagged 0 stayed where the potentials put them, and those tagged 2 moved as one body. The undoped stacks' and crystalline oxides' values were calculated beforehand in the DFT code, with the same PAW files. A threshold shift is the vacuum step of a blank, which is the same stack with a layer of HfO₂, less this stack's. The blank's layer has as many cations as this one. What HSE06 adds to the blank is taken from a blank with eight. No cell was tested for whether bonds still join the silica to the hafnia.", "check_against_measurements": "At this dose the method failed its check. With La, Al and Y, mean shifts from the blank were 0.37 V off, where predicting no shift gives 0.29, though the three came out in the measured order. From the stack with no layer, which wasn't the check's zero, they were 0.20 V off. The measured values were interpolated or scaled from other doses, and the other elements and quantities are unchecked at this one. Measured with La alone, in other stacks: −55 mV for each 10¹⁴/cm² (Suarez-Segovia et al., IEEE Electron Device Letters), and −0.35 V from a cap of unknown dose (Sato et al., VLSI Symposium 2008). No measured shift was compared for W.", "limits": "There is no silicon channel, gate metal or fixed charge, and the layer was put at the interface by hand. The potentials have no explicit long-range electrostatics. PET-MAD's energies favour large dipoles more than r²SCAN's do, so it probably exaggerates differences between layers. The slab's free faces can set its gap. The melt's height is fixed by an assumed volume for each oxide, which the added thickness mostly repeats.", "note": "This is one small glass. Its step scatters from glass to glass by 0.6 to 1.2 V, depending on the layer, so only the mean of many is a prediction. A state's shares are as the DFT code divides it among the atoms, and another division would give other shares.", "zero_of_the_shifts": "The blank only adds HfO₂ to HfO₂, which should shift nothing, yet its vacuum step lies 0.41 ± 0.05 V from that of the stack with no layer, for an unknown cause. So the zero of these shifts is unsure by about that much, and those from the blank were mostly more negative than the measured ones.", "threshold_shift_of_all_cells_V": {"mean": -0.725, "standard_error": 0.071, "cells": 125, "mean_from_the_stack_with_no_layer": -0.318}, "r2SCAN": {"vacuum_step_hafnia_less_silica_eV": -0.593, "slab_gap_eV": 2.958, "highest_filled_state_shares": {"Si": 0.0, "O": 0.93, "Hf": 0.06, "W": 0.0, "La": 0.01}, "lowest_empty_state_shares": {"Si": 0.02, "O": 0.39, "Hf": 0.02, "W": 0.56, "La": 0.01}, "threshold_shift_V": -1.012, "largest_force_left_eV_per_angstrom": 0.092, "dopants": {"La": {"effective_coordination_number": 5.83, "oxygen_bond_angstrom": 2.446, "share_of_its_oxygens_on_Si": 0.44, "share_of_its_oxygens_on_Hf": 0.28}, "W": {"effective_coordination_number": 4.1, "oxygen_bond_angstrom": 1.805, "share_of_its_oxygens_on_Si": 0.24, "share_of_its_oxygens_on_Hf": 0.28}}, "Si_O_Si_bridges": 40, "oxygens_on_one_Si": 17, "O_O_bonds": 0}, "structure_from_the_learned_potentials": {"cell_angstrom": [10.5, 10.5, 32.0], "elements": "Si Si Si O Si O Si O O O O Si Si Si Si O O Si O Si Si O O Si O Si O O Si O O Si O Si O Si Si O Si Si Si O O O O O O O O Si O O O O Si O O O O O O O O O O O O O O O O O O Hf Hf O O O O O O O O O Hf O O O O O O O O Hf O O O Hf O Hf O O Hf O Hf Hf Hf O O O Hf O O Hf Hf O O Hf O O Hf Hf O O O Hf Hf O O Hf Hf O Hf O O O O Hf Hf O O Hf O O W O La O O W O W O O O La O O O W O O O La O O O O O W La La O O O La O O W O O O O", "tags": "101111000111011101011101101001101000010001110000010101001001000001010111211112112111222122212111221211221122222222112222112121111211212112121221111111111111111111111111111111111111111", "positions_angstrom": [[2.976, 8.738, 13.895], [4.583, 10.281, 6.23], [4.717, 5.985, 10.633], [0.971, 0.081, 11.424], [0.102, 9.217, 11.63], [8.362, 3.958, 10.172], [7.96, 3.932, 8.615], [3.571, 0.845, 5.472], [2.392, 4.998, 7.734], [2.539, 1.488, 12.761], [5.727, 6.92, 9.757], [4.32, 10.062, 18.93], [2.43, 1.911, 5.989], [2.579, 0.295, 11.624], [5.244, 2.962, 10.488], [3.176, 0.707, 10.136], [4.439, 0.126, 7.833], [3.009, 3.059, 12.513], [9.932, 1.533, 7.488], [8.653, 5.157, 11.241], [7.787, 1.213, 11.204], [0.92, 7.968, 12.1], [4.771, 2.489, 9.01], [4.713, 8.62, 16.329], [5.264, 4.527, 10.249], [3.667, 1.329, 8.634], [3.181, 6.257, 9.945], [2.744, 3.464, 5.56], [8.448, 7.494, 6.786], [5.802, 9.344, 19.318], [3.964, 7.266, 16.811], [3.612, 7.319, 6.517], [4.229, 9.117, 14.844], [7.721, 10.218, 6.048], [0.664, 5.128, 5.868], [2.115, 6.365, 8.565], [6.062, 6.389, 8.255], [9.969, 4.794, 12.071], [2.249, 4.91, 6.109], [8.604, 1.15, 8.342], [9.87, 1.815, 5.884], [4.469, 2.805, 11.894], [9.943, 8.869, 10.206], [8.834, 6.51, 10.356], [9.361, 3.34, 5.547], [0.924, 1.578, 5.419], [7.606, 2.42, 8.157], [9.434, 7.773, 8.064], [8.337, 8.736, 5.746], [9.862, 7.412, 9.535], [4.711, 6.505, 7.395], [4.982, 5.543, 14.949], [7.852, 10.403, 7.661], [8.611, 1.822, 12.416], [9.651, 4.77, 6.29], [9.295, 4.494, 7.863], [0.756, 6.546, 9.42], [6.132, 10.405, 5.703], [3.072, 6.178, 5.46], [7.31, 5.374, 12.1], [4.128, 8.732, 5.93], [7.008, 7.414, 7.48], [8.808, 6.131, 5.956], [6.715, 4.896, 8.245], [2.352, 7.602, 7.526], [9.516, 9.603, 12.781], [8.712, 0.802, 5.305], [3.195, 9.512, 12.435], [2.51, 1.845, 7.616], [8.775, 0.916, 9.932], [4.728, 6.018, 12.248], [1.928, 3.608, 11.448], [8.673, 1.685, 26.622], [9.028, 6.898, 22.507], [8.651, 10.242, 22.487], [2.338, 8.466, 22.082], [9.16, 3.498, 14.665], [8.643, 3.436, 24.667], [5.003, 6.977, 21.142], [5.684, 2.127, 16.26], [0.988, 8.671, 26.695], [2.339, 5.453, 22.056], [4.702, 5.15, 23.051], [6.391, 5.165, 19.285], [4.798, 5.174, 25.152], [8.677, 8.678, 26.631], [8.64, 10.425, 24.675], [2.755, 7.15, 13.941], [5.917, 3.427, 24.855], [3.427, 1.678, 26.634], [8.646, 6.936, 24.666], [2.856, 1.846, 16.393], [0.673, 6.93, 24.866], [8.624, 2.795, 18.68], [1.601, 9.347, 14.656], [6.655, 3.156, 21.999], [3.429, 8.669, 26.622], [7.387, 6.927, 26.248], [9.537, 1.659, 22.914], [10.053, 5.182, 25.153], [8.999, 9.272, 15.242], [9.928, 8.684, 23.066], [7.382, 3.431, 26.248], [3.394, 6.907, 24.674], [3.478, 6.892, 22.558], [0.168, 1.757, 20.94], [10.053, 8.677, 25.165], [3.388, 10.43, 24.677], [3.388, 3.418, 24.668], [3.427, 5.165, 26.628], [10.054, 1.679, 25.16], [0.986, 1.68, 26.69], [0.984, 5.18, 26.686], [7.385, 10.429, 26.256], [7.602, 2.387, 15.502], [4.336, 1.306, 18.913], [0.665, 3.429, 24.869], [2.138, 10.425, 26.265], [6.238, 8.675, 26.679], [0.666, 10.427, 24.882], [5.648, 1.756, 20.927], [3.152, 3.631, 22.463], [6.232, 5.178, 26.677], [6.979, 1.886, 19.43], [8.674, 5.186, 26.618], [5.845, 5.027, 21.135], [3.178, 10.365, 22.527], [6.797, 0.268, 21.866], [1.49, 2.924, 21.825], [2.137, 6.921, 26.258], [5.856, 8.873, 21.336], [7.627, 8.351, 22.029], [4.796, 1.679, 25.158], [9.879, 5.139, 23.076], [6.234, 1.684, 26.681], [7.907, 3.889, 16.872], [4.699, 8.814, 23.041], [4.805, 8.673, 25.155], [8.52, 3.642, 22.547], [5.912, 10.428, 24.871], [9.349, 4.784, 18.936], [2.137, 3.425, 26.256], [5.919, 6.924, 24.857], [4.229, 1.68, 22.899], [6.246, 5.23, 13.68], [7.152, 0.478, 14.61], [7.565, 9.763, 17.678], [10.345, 1.893, 18.982], [4.601, 9.994, 17.252], [7.777, 9.712, 13.486], [4.092, 4.075, 17.444], [9.663, 5.003, 15.71], [0.25, 9.902, 17.263], [0.634, 7.105, 18.324], [9.609, 10.402, 20.79], [0.083, 2.597, 12.894], [6.413, 3.496, 13.94], [4.415, 3.493, 20.854], [4.427, 10.442, 20.927], [9.559, 6.538, 18.862], [7.588, 5.517, 22.053], [8.349, 1.359, 17.026], [2.942, 9.311, 19.116], [6.361, 5.924, 17.179], [6.562, 2.107, 10.74], [0.458, 4.347, 16.669], [0.226, 5.863, 14.582], [6.312, 8.266, 16.44], [7.152, 10.309, 11.829], [0.132, 10.012, 15.537], [2.713, 5.558, 15.745], [1.029, 8.938, 20.172], [8.195, 7.744, 18.747], [2.741, 3.978, 13.817], [7.577, 5.751, 14.732], [1.69, 5.907, 12.179], [0.008, 1.169, 14.988], [9.104, 3.121, 20.776], [4.235, 2.307, 17.283], [6.924, 8.25, 13.586], [8.989, 6.311, 16.844], [9.906, 6.95, 20.665], [1.662, 0.381, 21.407]]}, "structure_after_r2SCAN": {"cell_angstrom": [10.5, 10.5, 32.0], "elements": "Si Si Si O Si O Si O O O O Si Si Si Si O O Si O Si Si O O Si O Si O O Si O O Si O Si O Si Si O Si Si Si O O O O O O O O Si O O O O Si O O O O O O O O O O O O O O O O O O Hf Hf O O O O O O O O O Hf O O O O O O O O Hf O O O Hf O Hf O O Hf O Hf Hf Hf O O O Hf O O Hf Hf O O Hf O O Hf Hf O O O Hf Hf O O Hf Hf O Hf O O O O Hf Hf O O Hf O O W O La O O W O W O O O La O O O W O O O La O O O O O W La La O O O La O O W O O O O", "tags": "101111000111011101011101101001101000010001110000010101001001000001010111211112112111222122212111221211221122222222112222112121111211212112121221111111111111111111111111111111111111111", "positions_angstrom": [[2.889, 8.947, 13.805], [4.583, 10.281, 6.23], [4.672, 6.1, 10.581], [0.861, 0.286, 11.445], [0.05, 9.364, 11.542], [8.413, 4.061, 10.153], [7.96, 3.932, 8.615], [3.571, 0.845, 5.472], [2.392, 4.998, 7.734], [2.458, 1.669, 12.713], [5.732, 6.983, 9.73], [4.18, 10.436, 18.779], [2.43, 1.911, 5.989], [2.488, 0.463, 11.593], [5.195, 3.064, 10.463], [3.094, 0.78, 10.101], [4.439, 0.126, 7.833], [2.98, 3.227, 12.468], [9.932, 1.533, 7.488], [8.626, 5.304, 11.191], [7.694, 1.306, 11.192], [0.921, 8.152, 12.015], [4.771, 2.489, 9.01], [4.605, 8.97, 16.198], [5.085, 4.615, 10.161], [3.667, 1.329, 8.634], [3.154, 6.38, 9.919], [2.744, 3.464, 5.56], [8.448, 7.494, 6.786], [5.676, 9.701, 19.11], [3.862, 7.619, 16.684], [3.612, 7.319, 6.517], [4.123, 9.438, 14.714], [7.721, 10.218, 6.048], [0.664, 5.128, 5.868], [2.115, 6.365, 8.565], [6.062, 6.389, 8.255], [9.935, 4.932, 12.025], [2.249, 4.91, 6.109], [8.604, 1.15, 8.342], [9.87, 1.815, 5.884], [4.435, 2.879, 11.868], [10.078, 9.015, 10.041], [8.848, 6.696, 10.389], [9.361, 3.34, 5.547], [0.924, 1.578, 5.419], [7.606, 2.42, 8.157], [9.434, 7.773, 8.064], [8.337, 8.736, 5.746], [9.915, 7.502, 9.524], [4.711, 6.505, 7.395], [4.963, 5.823, 14.868], [7.852, 10.403, 7.661], [8.512, 1.791, 12.477], [9.651, 4.77, 6.29], [9.295, 4.494, 7.863], [0.745, 6.548, 9.403], [6.132, 10.405, 5.703], [3.072, 6.178, 5.46], [7.23, 5.517, 11.949], [4.128, 8.732, 5.93], [7.008, 7.414, 7.48], [8.808, 6.131, 5.956], [6.715, 4.896, 8.245], [2.352, 7.602, 7.526], [9.334, 9.608, 12.574], [8.712, 0.802, 5.305], [3.125, 9.681, 12.343], [2.51, 1.845, 7.616], [8.725, 0.974, 9.952], [4.701, 6.177, 12.187], [1.936, 3.767, 11.358], [8.482, 2.117, 26.313], [8.891, 7.323, 22.192], [8.492, 10.675, 22.188], [2.165, 8.899, 21.782], [9.144, 3.73, 14.439], [8.452, 3.868, 24.359], [4.85, 7.389, 20.865], [5.688, 2.386, 16.11], [0.797, 9.103, 26.386], [2.196, 5.86, 21.692], [4.525, 5.575, 22.754], [6.273, 5.506, 19.005], [4.606, 5.605, 24.843], [8.486, 9.109, 26.322], [8.449, 10.856, 24.367], [2.744, 7.358, 13.863], [5.726, 3.858, 24.546], [3.236, 2.11, 26.325], [8.455, 7.367, 24.357], [2.83, 1.974, 15.986], [0.482, 7.362, 24.557], [8.536, 3.179, 18.416], [1.495, 9.527, 14.54], [6.497, 3.586, 21.695], [3.238, 9.1, 26.313], [7.196, 7.358, 25.939], [9.384, 2.077, 22.635], [9.862, 5.613, 24.844], [8.965, 9.547, 15.098], [9.764, 9.118, 22.763], [7.19, 3.863, 25.939], [3.203, 7.339, 24.365], [3.288, 7.309, 22.239], [0.045, 2.183, 20.671], [9.862, 9.108, 24.856], [3.196, 10.862, 24.368], [3.197, 3.85, 24.359], [3.236, 5.596, 26.319], [9.863, 2.111, 24.851], [0.795, 2.111, 26.381], [0.793, 5.611, 26.377], [7.194, 10.86, 25.947], [7.566, 2.635, 15.245], [4.16, 1.673, 18.675], [0.474, 3.861, 24.56], [1.947, 10.856, 25.956], [6.047, 9.106, 26.371], [0.475, 10.858, 24.573], [5.516, 2.173, 20.636], [3.012, 4.048, 22.158], [6.041, 5.609, 26.368], [6.864, 2.21, 19.133], [8.483, 5.617, 26.31], [5.688, 5.448, 20.842], [3.003, 10.781, 22.222], [6.623, 0.679, 21.61], [1.321, 3.325, 21.642], [1.946, 7.353, 25.95], [5.716, 9.264, 21.103], [7.495, 8.769, 21.724], [4.605, 2.11, 24.849], [9.721, 5.564, 22.768], [6.043, 2.116, 26.372], [7.881, 4.21, 16.582], [4.516, 9.243, 22.749], [4.614, 9.104, 24.846], [8.36, 4.073, 22.247], [5.721, 10.86, 24.562], [9.203, 5.188, 18.715], [1.946, 3.857, 25.948], [5.728, 7.355, 24.548], [4.079, 2.09, 22.585], [6.167, 5.478, 13.552], [7.052, 0.65, 14.55], [7.362, 10.231, 17.489], [10.307, 2.38, 18.717], [4.505, 10.372, 17.081], [7.666, 9.887, 13.403], [3.889, 4.26, 17.147], [9.605, 5.239, 15.506], [0.213, 10.235, 17.164], [0.586, 7.43, 18.017], [9.451, 10.852, 20.492], [0.034, 2.725, 12.705], [6.314, 3.738, 13.801], [4.27, 3.902, 20.549], [4.266, 10.825, 20.617], [9.487, 6.927, 18.559], [7.445, 5.944, 21.735], [8.356, 1.707, 16.802], [2.835, 9.612, 18.864], [6.374, 6.311, 16.922], [6.594, 2.353, 10.73], [0.368, 4.591, 16.514], [0.216, 6.091, 14.401], [6.2, 8.636, 16.267], [6.946, 10.446, 11.752], [0.085, 10.289, 15.435], [2.632, 5.868, 15.727], [0.865, 9.382, 19.826], [8.137, 8.145, 18.392], [2.723, 4.197, 13.728], [7.556, 6.01, 14.523], [1.62, 6.058, 12.168], [0.001, 1.419, 14.81], [8.918, 3.477, 20.493], [4.122, 2.508, 16.966], [6.783, 8.446, 13.542], [8.952, 6.614, 16.574], [9.791, 7.398, 20.36], [1.548, 0.808, 21.033]]}, "run_times": ["melt and quench of 2 cells with the learned potential PET-MAD, 64 runs (183 atoms): 2,870 to 6,989 s each on 4 vCPUs (AMD EPYC, Intel Xeon).", "r²SCAN relaxation, 127 runs (183 atoms): 169 to 1,057 s each on 16 vCPUs (AMD EPYC, Intel Xeon).", "HSE06 single point, 3 runs (183 atoms): 567 to 1,254 s each on 16 vCPUs (AMD EPYC, Intel Xeon)."]}